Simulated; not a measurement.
{"formula": "NaP", "space_group": "P2_12_12_1", "property": "point defect", "of": {"defect": "As on P's site", "site": ["P", "4a", 0.1543, 0.1798, 0.1166]}, "method": {"name": "r²SCAN supercell at one k-point, searched from several starting structures in PBEsol, corrected for its size, and set against HSE06's band edges", "program": "VASP 6.6.1, with our DFT code for the band edges and the permittivity, and pydefect 0.10.1 for the correction"}, "notes": ["An electron that might trap itself beside it wasn't sought. Only the nearest neighbours are listed, so longer bonds may be left out.", "The remaining notes are on the crystal's structure and ground state.", "The gap in r²SCAN is typically 20 to 30% too narrow, by our tests."], "caution": "Some of these results are doubtful; see the notes after them.", "values": {"host_band_gap_eV": 1.55, "stable_charges": [0], "transition_levels": [], "formation_energy_with_fermi_level_at_valence_band_top_eV": {"+2": 1.01, "0": 0.03, "-1": 1.94, "-2": 3.84}, "formation_energy_with_fermi_level_in_mid_gap_eV": 0.03, "growth_for_these_energies": {"favours_the_defect": "most", "chemical_potentials_from_elements_at_0_K_eV": {"As": -0.26, "P": -0.25}, "in_equilibrium_with": ["solid NaAs from the Materials Project"]}}, "structure": {"cell": {"a": 5.605, "b": 6.02, "c": 10.084}, "sites": [["Na", "4a", 0.1149, 0.1125, 0.4185], ["Na", "4a", 0.1557, 0.3349, 0.7843], ["P", "4a", 0.1121, 0.5566, 0.5338], ["P", "4a", 0.1543, 0.1798, 0.1166]], "relaxed_in": "r²SCAN", "starting_structure": "a measured one from the Crystallography Open Database"}, "ground_state": {"method": "r²SCAN", "program": "our DFT code", "energy_above_hull_meV_per_atom": 0, "magnetic_order": "none"}, "notes_on_the_results": {"notes": ["Charges from +2 to −2 were calculated, in a supercell of 64 atoms whose images lie 11.7 Å apart. There, at one mean-value k-point, away from Γ, VASP relaxed 19 defect structures with PBEsol, and then, with r²SCAN, the best at each charge that the defect held. A relaxation stops, often at its first step in the second functional, once it is predicted to gain under 4 meV more in the first or 8 meV in the second, and that gain is counted. One that runs out of steps may have up to 50 meV left. The size correction (after Kumagai and Oba) uses a static permittivity of 10.4 to 14.3 by axis. Of two sites it is on the one that is lowest at a charge of 0, by 0.08 eV in PBEsol. Its other charges were started only there, and on another site its levels may differ.", "Aligned by the mean electrostatic potential, HSE06's valence-band top lies 0.28 eV below r²SCAN's, and its conduction-band bottom 0.07 eV above r²SCAN's, whose gap is 1.20 eV with the supercell's settings. Unless it is said below, a deep level stays put while those edges move, so its depth changes by that edge's shift.", "The defect is neutral at every Fermi level, with no level in the gap. No positive state was found to be stable in the gap (though the crossing (+2/0) lies only 0.49 eV inside the valence band). No negative state was found to be stable in the gap (though the crossing (0/−1) lies only 0.36 eV inside the conduction band).", "At a charge of 0, it has 2 P at 2.37 Å, where P had 2 P at 2.22 to 2.25 Å.", "At a charge of −2 it or the atoms near it can rearrange, but the best such structure that was found misses being stable by 0.71 eV where it comes nearest: it has 1 P at 2.36 Å and 2 Na at 2.72 to 2.79 Å, where P had 2 P at 2.22 to 2.25 Å (of which 1 P is now 3.51 Å away), and lies 0.8 Å off the site.", "Another form of this crystal is 4 meV per atom lower, so this one may be unstable to a distortion that this supercell can't hold."], "on_the_method": {"known_error": "This sort of defect wasn't checked systematically, but donors' levels deeper than 0.1 eV were 0.4 eV from measured ones on average, and anion vacancies' 0.6 eV; formation energies were 0.5 eV off for Schottky and Frenkel pairs, nearly all in halides, and a like calculation of neutral oxygen vacancies was 0.8 eV off."}}, "run_times": {"this_property": ["Our DFT code, r²SCAN single point (16 atoms, 36 k-points): 12 s on 4 vCPUs (AMD EPYC).", "Our DFT code, HSE06 single point (16 atoms, 75 k-points): 2.2 min on 16 vCPUs (AMD EPYC).", "Our DFT code, r²SCAN single point with band energies (16 atoms, 75 k-points, bands at 4 k-points): 16 s on 4 vCPUs (AMD EPYC).", "Our DFT code, r²SCAN DFPT Γ-point phonons, permittivity and Born charges with their ground state (16 atoms, 64 k-points, further k-points of its own for the field's response): 80 s on 16 vCPUs (AMD EPYC).", "pydefect, finite-size charge corrections, 17 runs: 2 to 4 s each on 4 vCPUs (AMD EPYC), summing to 42 s.", "Its runs, timed or not, include those on the perfect crystal, and any on an element, but not those behind its hull of competing phases."]}}